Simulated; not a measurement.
{"formula": "Cs4Mg3Cl10", "space_group": "I4/mmm", "property": "electric field gradients and quadrupole couplings", "method": {"name": "r²SCAN+rVV10", "program": "dft", "known_error": "In our tests on 74 crystals, 83 quadrupole couplings of various elements lay typically 10% from the measured ones, and within 25% four times in five, though small ones can be far off."}, "notes": ["The gradients are for atoms at rest. Vzz is the tensor's principal value of largest size. A coupling is the size of eQVzz/h, for the isotope's tabulated quadrupole moment Q (Stone, IAEA, INDC(NDS)-0833, 2021). A site's number counts its element's sites in the structure's order.", "The remaining notes are on the crystal's structure and ground state.", "The gap of a halide in r²SCAN+rVV10 is typically 25 to 35% too narrow, by our tests."], "structure": {"cell": {"a": 5.047, "c": 36.934}, "sites": [["Cs", "4e", 0, 0, 0.2982], ["Cs", "4e", 0, 0, 0.4323], ["Mg", "2a", 0, 0, 0], ["Mg", "4e", 0, 0, 0.1373], ["Cl", "4c", 0, 0.5, 0], ["Cl", "4e", 0, 0, 0.0683], ["Cl", "4e", 0, 0, 0.2044], ["Cl", "8g", 0, 0.5, 0.1359]], "relaxed_in": "r²SCAN+rVV10", "starting_structure": "a calculated one from the Alexandria database"}, "values": {"sites": {"Cs1": {"Vzz_1e21_V_per_m2": -0.161, "asymmetry": 0.0, "isotope": "133Cs", "quadrupole_coupling_size_MHz": 0.013, "highest_NQR_line_MHz": 0.003}, "Cs2": {"Vzz_1e21_V_per_m2": 0.32, "asymmetry": 0.0, "isotope": "133Cs", "quadrupole_coupling_size_MHz": 0.026, "highest_NQR_line_MHz": 0.006}, "Mg1": {"Vzz_1e21_V_per_m2": -0.052, "asymmetry": 0.0, "isotope": "25Mg", "quadrupole_coupling_size_MHz": 0.249, "highest_NQR_line_MHz": 0.075}, "Mg2": {"Vzz_1e21_V_per_m2": -0.38, "asymmetry": 0.0, "isotope": "25Mg", "quadrupole_coupling_size_MHz": 1.85, "highest_NQR_line_MHz": 0.554}, "Cl1": {"Vzz_1e21_V_per_m2": 9.08, "asymmetry": 0.02, "Vzz_axis": "at right angles to c (towards a neighbouring Mg)", "isotope": "35Cl", "quadrupole_coupling_size_MHz": 17.9, "highest_NQR_line_MHz": 8.97}, "Cl2": {"Vzz_1e21_V_per_m2": 9.09, "asymmetry": 0.0, "Vzz_axis": "along c (towards a neighbouring Mg)", "isotope": "35Cl", "quadrupole_coupling_size_MHz": 18.0, "highest_NQR_line_MHz": 8.98}, "Cl3": {"Vzz_1e21_V_per_m2": 4.82, "asymmetry": 0.0, "Vzz_axis": "along c (towards a neighbouring Mg)", "isotope": "35Cl", "quadrupole_coupling_size_MHz": 9.52, "highest_NQR_line_MHz": 4.76}, "Cl4": {"Vzz_1e21_V_per_m2": 8.62, "asymmetry": 0.05, "Vzz_axis": "at right angles to c (towards a neighbouring Mg)", "isotope": "35Cl", "quadrupole_coupling_size_MHz": 17.0, "highest_NQR_line_MHz": 8.52}}}, "ground_state": {"method": "r²SCAN+rVV10", "program": "dft", "energy_above_hull_meV_per_atom": 7, "magnetic_order": "none"}, "notes_on_the_results": {"notes": ["By Löwdin's projections, Cl1's p orbital along the axis of Vzz holds 1.86 electrons, and the two across it 1.89 each on average; Cl2's p orbital along the axis of Vzz holds 1.86 electrons, and the two across it 1.89 each on average; Cl4's p orbital along the axis of Vzz holds 1.86 electrons, and the two across it 1.89 each on average. These counts move charge from anions to cations, so they compare only between sites with like neighbours, and to about 0.03 electron. In our tests an imbalance of under 0.2 electron followed the gradient poorly."]}, "run_times": {"this_property": ["r²SCAN+rVV10 single point with electric field gradients (17 atoms, 81 k-points): 45 s on 4 vCPUs (Intel Xeon).", "r²SCAN+rVV10 single point (17 atoms, 81 k-points): 49 s on 4 vCPUs (Intel Xeon).", "Together these used 6.3 vCPU-minutes."]}}